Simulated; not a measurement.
{"formula": "C6H4BO2Cl", "space_group": "C2/c", "property": "spin–orbit splittings at the band edges", "method": {"name": "r²SCAN with spin–orbit coupling", "program": "dft", "known_error": "In our tests on 11 semiconductors with no atom heavier than tellurium, r²SCAN's split-off energies were typically 5% under the measured ones (in Carrier and Wei, arXiv:cond-mat/0403409), while its gaps are usually too narrow, and its spin splittings have had only one test against measurement (Sakano et al., arXiv:1205.3005)."}, "notes": ["The bands, and so the gap, were made self-consistent with spin–orbit coupling, with no atom moved.", "The crystal has an inversion, which with time reversal keeps every level twofold, so no band's spins are split.", "Coordinates of k are in the reciprocal axes of the conventional cell.", "The remaining notes are on the crystal's structure and ground state.", "In a crystal of molecules, the gap in r²SCAN+rVV10 was typically 35 to 45% narrower than by G₀W₀ in our tests."], "structure": {"cell": {"a": 10.422, "b": 9.688, "c": 6.993, "beta": 119.85}, "sites": [["C", "8f", 0.0714, 0.0145, 0.2661], ["C", "8f", 0.0712, 0.2287, 0.7645], ["C", "8f", 0.1462, 0.1057, 0.7811], ["H", "8f", 0.1267, 0.3253, 0.7758], ["H", "8f", 0.2568, 0.105, 0.804], ["B", "4e", 0, 0.2273, 0.25], ["O", "8f", 0.1185, 0.149, 0.2778], ["Cl", "4e", 0, 0.407, 0.25]], "relaxed_in": "r²SCAN+rVV10", "starting_structure": "a measured one from the Crystallography Open Database"}, "values": {"r²SCAN_gap_without_the_coupling_eV": 3.78, "r²SCAN_gap_with_the_coupling_eV": 3.78, "valence_top_at": "Γ", "conduction_bottom_at": "near k = (0.42, 0, −0.29)", "valence_spin_splitting_meV": 0, "valence_spin_splitting_coefficient_α_eV_Å": 0, "conduction_spin_splitting_meV": 0, "conduction_spin_splitting_coefficient_α_eV_Å": 0}, "ground_state": {"method": "r²SCAN+rVV10", "program": "dft", "energy_above_hull_meV_per_atom": 235, "magnetic_order": "none"}, "notes_on_the_results": {"notes": ["Without the coupling, neither edge is a threefold level that lies clear of the other bands, so no split-off energy is given.", "The remaining notes are on the crystal's structure and ground state.", "Its volume ends 6% smaller than in the measured structure from which it began. The calculation leaves out thermal and zero-point expansion."]}, "run_times": {"this_property": ["r²SCAN single point (28 atoms, 36 k-points): 9 s on 4 vCPUs (Intel Xeon).", "r²SCAN single point (28 atoms, 120 k-points): 7 s on 16 vCPUs (AMD EPYC).", "r²SCAN single point with band energies, 3 runs (28 atoms, 36 k-points): from 5 s (bands at 15 k-points) to 9 s (bands at 76 k-points) on 16 vCPUs (AMD EPYC), summing to 20 s.", "r²SCAN+SOC single point with band energies (28 atoms, 36 k-points, with a search for the band edges over many further k-points): 9 s on 16 vCPUs (AMD EPYC).", "Together these used 10 vCPU-minutes."]}}